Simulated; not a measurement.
{"formula": "ZnIn2TiO6", "space_group": "R3", "property": "orbital make-up of the electronic states", "method": {"name": "r²SCAN, with Löwdin's projections of the states", "program": "our DFT code", "known_error": "In our tests on 61 crystals, our DFT code and VASP agreed within 0.05 eV on a centre and 1 point on a share nine times in ten, but another choice of orbitals often changes a share by 10 to 60% of itself, and typically moves a centre by 0.1 eV, or by 0.3 for an early metal's d and 0.7 for a metal's p."}, "notes": ["Our DFT code projects the states on free atoms' orbitals, made orthogonal by Löwdin's method, and our own script averages over energy, so counts and shares are approximate.", "A shell's centre is the mean energy of the middle 80% of its filled states, over all its element's atoms, and its marks are the means around their 10% and 90% points. Its count includes its share of the bonds, so a formally empty shell has one too.", "What a shell has below the lowest energy that is counted, as in the 2s bands of N, O and F, is left out, so its count can be short.", "In our tests against measurement (in arXiv:1505.05245 and arXiv:2007.11150), r²SCAN put the d states of Zn and Cd 1.6 to 3.2 eV too high.", "Energies are from the valence-band top, and states are counted down to −12 eV, or −17 for Zn 3d and In 5s. A shell may have gaps between its marks, so its centre is a mean and needn't be a level. Weight in a distant band can pull a mark far out, and the centre too.", "The shares of the highest filled and the lowest empty state are means over any states that are degenerate with them. Those within 0.3 eV can differ, since a flatter band nearby can outweigh that state.", "The rest of the states lies in shells that aren't named, such as most elements' outer s, or in no orbital, as between the atoms. At the lowest empty state it is so large that the named shells are a poor description. Most metals' empty p shells aren't projected on, so their neighbours' counts and shares take in part of that weight.", "These states are calculated without spin–orbit coupling, which would split In 5p.", "The remaining notes are on the crystal's structure and ground state.", "The gap in r²SCAN is typically 20 to 30% too narrow, by our tests."], "caution": "The crystal's structure or ground state is in some doubt; see the notes after the results.", "values": {"filled_shells": {"Zn 3d": {"electrons_per_atom": 9.9, "centre_eV": -4.28, "lower_mark_eV": -5.1, "upper_mark_eV": -2.1}, "In 5s": {"electrons_per_atom": 0.5, "centre_eV": -4.97, "lower_mark_eV": -5.9, "upper_mark_eV": -2.5}, "In 5p": {"electrons_per_atom": 0.7, "centre_eV": -3.38, "lower_mark_eV": -5.0, "upper_mark_eV": -1.5}, "Ti 3d": {"electrons_per_atom": 1.9, "centre_eV": -3.06, "lower_mark_eV": -5.1, "upper_mark_eV": -1.2}, "O 2p": {"electrons_per_atom": 5.0, "centre_eV": -2.29, "lower_mark_eV": -4.9, "upper_mark_eV": -0.6}}, "shares_within_0.3_eV_of_the_valence_band_top_percent": {"O 2p": 87, "Zn 3d": 9, "Ti 3d": 1, "In 5p": 1, "the rest": 3}, "shares_within_0.3_eV_of_the_conduction_band_bottom_percent": {"In 5s": 30, "Ti 3d": 19, "O 2p": 11, "In 5p": 3, "the rest": 38}, "shares_of_the_highest_filled_state_percent": {"O 2p": 87, "Zn 3d": 11, "the rest": 2}, "shares_of_the_lowest_empty_state_percent": {"In 5s": 36, "O 2p": 10, "Ti 3d": 5, "In 5p": 1, "the rest": 48}}, "structure": {"cell": {"a": 5.313, "c": 14.198}, "sites": [["Zn", "3a", 0, 0, 0], ["In", "3a", 0, 0, 0.2727], ["In", "3a", 0, 0, 0.7727], ["Ti", "3a", 0, 0, 0.4857], ["O", "9b", 0, 0.3687, 0.2114], ["O", "9b", 0.0511, 0.6822, 0.0506]], "relaxed_in": "r²SCAN", "starting_structure": "a calculated one from the Alexandria database"}, "ground_state": {"method": "r²SCAN", "program": "our DFT code", "energy_above_hull_meV_per_atom": 49, "magnetic_order": "none"}, "notes_on_the_results": {"notes": ["The remaining notes are on the crystal's structure and ground state.", "The crystal's relaxation moved far from the starting structure."]}, "run_times": {"this_property": ["Our DFT code, r²SCAN single point with density of states (10 atoms, 6×6×6 k-mesh, 13×13×13 k-mesh for the density of states): 22 s on 16 vCPUs (AMD EPYC)."]}}